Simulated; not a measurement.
{"formula": "C18H48Ge4Si", "space_group": "R3", "property": "band gap under pressure", "method": {"name": "r²SCAN+rVV10, from cells of slightly less and more volume with the shape and atoms relaxed, at 0 K", "program": "dft", "known_error": "In our tests of r²SCAN on nine mostly stiff crystals without moments, the gap's dE/d ln V was on average 1.0 eV from the measured one and its dE/dP 7 meV per GPa, though a soft crystal's error per GPa can be many times that."}, "notes": ["Its molecules, chains or layers are only weakly bound to one another, so the modulus, and any slope per GPa, is rough.", "The remaining notes are on the crystal's structure and ground state.", "In a crystal of molecules, the gap in r²SCAN+rVV10 was typically 35 to 45% narrower than by G₀W₀ in our tests."], "structure": {"cell": {"a": 14.343, "c": 10.739}, "sites": [["Ge", "3a", 0, 0, -0.0012], ["Ge", "9b", 0.0618, 0.8854, 0.09], ["Si", "3a", 0, 0, 0.776], ["C", "9b", 0.0216, 0.1362, 0.7238], ["C", "9b", 0.0323, 0.8686, 0.2694], ["C", "9b", 0.0511, 0.269, 0.0693], ["C", "9b", 0.0534, 0.1646, 0.587], ["C", "9b", 0.078, 0.6724, 0.689], ["C", "9b", 0.1879, 0.4435, 0.421], ["H", "9b", 0.0126, 0.7385, 0.9239], ["H", "9b", 0.0256, 0.6947, 0.0738], ["H", "9b", 0.039, 0.8707, 0.5641], ["H", "9b", 0.0454, 0.2853, 0.9712], ["H", "9b", 0.0542, 0.1118, 0.314], ["H", "9b", 0.063, 0.2436, 0.5653], ["H", "9b", 0.0766, 0.8331, 0.3115], ["H", "9b", 0.0886, 0.1957, 0.7811], ["H", "9b", 0.1015, 0.3455, 0.117], ["H", "9b", 0.1021, 0.4059, 0.7764], ["H", "9b", 0.1144, 0.008, 0.5241], ["H", "9b", 0.1083, 0.3769, 0.396], ["H", "9b", 0.1237, 0.7597, 0.7004], ["H", "9b", 0.1848, 0.1314, 0.2868], ["H", "9b", 0.2007, 0.4361, 0.52], ["H", "9b", 0.1848, 0.7526, 0.3695]], "relaxed_in": "r²SCAN+rVV10", "starting_structure": "a measured one from the Crystallography Open Database"}, "values": {"gap_slope_with_pressure_meV_per_GPa": 162, "gap_slope_with_log_volume_eV": -1.63, "least_direct_gap_slope_with_log_volume_eV": -1.94, "hydrostatic_bulk_modulus_GPa": 10.1}, "ground_state": {"method": "r²SCAN+rVV10", "program": "dft", "energy_above_hull_meV_per_atom": 68, "band_gap_eV": 4.9, "magnetic_order": "none"}, "notes_on_the_results": {"notes": ["With 2% less and more volume (steps of 0.02 in ln V), and the shape and atoms relaxed, the pressure changes by +0.22 and −0.18 GPa, which is a bulk modulus of 10.1 GPa. Each 1% of volume changes a by 0.36% and c by 0.28%.", "The r²SCAN+rVV10 gap changes by +34 meV when squeezed and by −32 meV when stretched, so dE/d ln V is −1.63 eV and dE/dP is 162.4 meV per GPa.", "The least direct gap changes by +40 meV when squeezed and by −38 meV when stretched, so its dE/d ln V is −1.94 eV and its dE/dP is 192.7 meV per GPa."]}, "run_times": {"this_property": ["r²SCAN+rVV10 relaxation in a fixed cell, 5 runs (71 atoms, 4×4×4 k-mesh): from 16 s (1 step) to 68 s (6 steps) on 16 vCPUs, summing to 3.6 min.", "r²SCAN+rVV10 single point with band energies, 3 runs (71 atoms, 3×3×3 k-mesh, bands at 18 k-points): 22 to 32 s each on 16 vCPUs (Intel Xeon), summing to 81 s.", "Together these used 80 vCPU-minutes."]}}